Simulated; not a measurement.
{"formula": "Sr2MgWO6", "space_group": "I4/m", "property": "spin–orbit splittings at the band edges", "method": {"name": "r²SCAN with spin–orbit coupling", "program": "dft", "known_error": "In our tests on 11 semiconductors with no atom heavier than tellurium, r²SCAN's split-off energies were typically 5% under the measured ones (in Carrier and Wei, arXiv:cond-mat/0403409), while its gaps are usually too narrow, and its spin splittings have had only one test against measurement (Sakano et al., arXiv:1205.3005)."}, "notes": ["The bands, and so the gap, were made self-consistent with spin–orbit coupling, with no atom moved.", "The crystal has an inversion, which with time reversal keeps every level twofold, so no band's spins are split.", "Coordinates of k are in the reciprocal axes of the conventional cell.", "The remaining notes are on the crystal's structure and ground state.", "In a wide-gap oxide of Ti, V, Nb, Ta, Mo or W, the gap in r²SCAN is typically 0 to 15% below the measured edge of absorption, by our tests."], "structure": {"cell": {"a": 5.57, "c": 7.971}, "sites": [["Sr", "4d", 0, 0.5, 0.25], ["Mg", "2a", 0, 0, 0], ["W", "2b", 0, 0, 0.5], ["O", "4e", 0, 0, 0.259], ["O", "8h", 0.2237, 0.2946, 0]], "relaxed_in": "r²SCAN", "starting_structure": "a calculated one from the Materials Project"}, "values": {"r²SCAN_gap_without_the_coupling_eV": 3.45, "r²SCAN_gap_with_the_coupling_eV": 3.43, "valence_top_at": "near k = (0.18, 0.18, 0)", "conduction_bottom_at": "zone-boundary point k = (0.5, 0.5, 0)", "valence_spin_splitting_meV": 0, "valence_spin_splitting_coefficient_α_eV_Å": 0, "conduction_spin_splitting_meV": 0, "conduction_spin_splitting_coefficient_α_eV_Å": 0}, "measured": ["Measured: optical gap 3.6 eV (at room temperature, from the onset of optical absorption).", "Measured: optical gap 3.6 eV (onset of absorption, approximate)."], "ground_state": {"method": "r²SCAN", "program": "dft", "energy_above_hull_meV_per_atom": 0, "magnetic_order": "none"}, "notes_on_the_results": {"notes": ["Without the coupling, neither edge is a threefold level that lies clear of the other bands, so no split-off energy is given."]}, "run_times": {"this_property": ["r²SCAN+SOC single point with band energies (10 atoms, 4×4×4 k-mesh, with a search for the band edges): 37 s on 16 vCPUs (AMD EPYC)."]}}